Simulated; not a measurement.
{"formula": "V5As4", "space_group": "I4/m", "property": "magnetic ground state among collinear orders", "method": {"name": "r²SCAN", "program": "dft", "known_error": "On metals of V to Ni other than oxides and halides in our tests, it told rightly whether a magnet has a net moment or is an antiferromagnet in 82 of 96, made strong magnets' net moments 14% too large on average, and gave moments to 13 of 22 that have no magnetic order. Its competing phases and elements may have used any of our builds. Put on one zero, their energies agreed within 0.13 meV per atom in nine of ten, but about one magnetic run in fifty ended in another state."}, "notes": ["The moments are spins alone, and a site's is that within a sphere whose radius is about 0.4 of its atom's shortest bond.", "A label such as V2 counts that element's sites, in the structure's order.", "Plain r²SCAN's moments in the antiferromagnetic metals that we tested were about right where the measured ones are large, but 1 to 2 μB too high where those are about 2 μB or less. Plain r²SCAN also gives moments, small or large, to many metals that have no magnetic order."], "caution": "Some of these results are doubtful; see the notes after them.", "structure": {"cell": {"a": 9.282, "c": 3.242}, "sites": [["V", "2a", 0, 0, 0], ["V", "8h", 0.3078, 0.3763, 0], ["As", "8h", 0.0585, 0.2814, 0]], "relaxed_in": "r²SCAN", "starting_structure": "a calculated one from the Open Quantum Materials Database"}, "values": {"magnetic_order": "antiferromagnetic", "kind_of_order_is_decided_in_this_method": false, "net_moment_μB_per_formula_unit": 0.0, "site_moments_μB": {"V2": [0.46, -0.46, 0.38, -0.38]}, "list_of_orders": [{"order": "the ground state's order (spins opposed in half of the V2–V2 pairs at 3.00 Å and all at 3.03 Å)", "energy_meV_per_magnetic_atom": -1.6}, {"order": "no moments", "energy_meV_per_magnetic_atom": 0}]}, "ground_state": {"method": "r²SCAN", "program": "dft", "energy_above_hull_meV_per_atom": 36}, "notes_on_the_results": {"notes": ["By their coarse meshes of k-points, the list's energies can be several meV off.", "The magnetic order is undecided, since the lowest states are too close to rank with confidence. The values are for one of them. Spins are opposed in half of the V2–V2 pairs at 3.00 Å and in all at 3.05 Å. DFT often gives a metal weak moments that the real one lacks, so this one's may not be real.", "This is the lowest state found from 11 collinear starts. The list's distances and energies, per magnetic atom, are from rougher runs with fewer k-points, on the structure relaxed from parallel spins. With the two compared states relaxed and with the full k-points, this state lies 1.5 meV per magnetic atom below the state without moments. The atoms that count as magnetic here are 4/5 of the V."]}}